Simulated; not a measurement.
{"formula": "ScMg2Rh2", "space_group": "Cmmm", "property": "Bader charges", "method": {"name": "r²SCAN, with Bader's analysis of the density", "program": "our DFT code", "known_error": "In our tests on over 100 crystals, our DFT code's and VASP's mean charges of an element differed by 0.01 e in the median, and by about 0.3 e at most, in perchlorates, where our DFT code's match a calculation with all the electrons."}, "notes": ["A Bader charge is not an oxidation state: in a salt it's usually smaller, and in an alloy it also counts how the atoms share the space.", "Our own script averages the atoms' charges, and gives any maximum of the density on a bond between two like atoms of a non-metal or metalloid to those atoms.", "Electrons between the atoms, as in an electride, count as an atom's unless the density has a maximum there."], "structure": {"cell": {"a": 3.164, "b": 18.113, "c": 3.129}, "sites": [["Sc", "2a", 0, 0, 0], ["Mg", "4i", 0, 0.1718, 0], ["Rh", "4j", 0, 0.4113, 0.5]], "relaxed_in": "r²SCAN", "starting_structure": "a calculated one from the Alexandria database"}, "values": {"mean_charges_e": {"Sc": 1.56, "Mg": 1.29, "Rh": -2.07}, "mean_basin_volumes_Å3": {"Sc": 9.8, "Mg": 10.3, "Rh": 29.6}}, "ground_state": {"method": "r²SCAN", "program": "our DFT code", "energy_above_hull_meV_per_atom": 72, "magnetic_order": "none"}, "run_times": {"this_property": ["Our DFT code, r²SCAN single point with Bader charges (5 atoms, 960 k-points): 15 s on 4 vCPUs (AMD EPYC)."]}}